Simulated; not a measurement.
{"formula": "InAlAs2", "space_group": "R3m", "property": "point defect", "of": {"defect": "Mg on In's site"}, "method": {"name": "r²SCAN+rVV10 supercell at one k-point, searched from several starting structures in PBEsol, corrected for its size, and set against HSE06's band edges", "program": "VASP 6.6.1, with our DFT code for the band edges and the permittivity, and pydefect 0.10.1 for the correction", "known_error": "Twenty-four acceptors' levels were 0.26 eV from measured ones on average, and mostly too deep; formation energies were 0.5 eV off for Schottky and Frenkel pairs, nearly all in halides, and a like calculation of neutral oxygen vacancies was 0.8 eV off."}, "notes": ["Charges from +1 to −1 were calculated, in a supercell of 48 atoms whose images lie 11.0 Å apart. There, at one mean-value k-point, away from Γ, VASP relaxed six defect structures with PBEsol, and then, with r²SCAN+rVV10, the best at each charge that the defect held. A relaxation stops, often at its first step in the second functional, once it is predicted to gain under 4 meV more in the first or 8 meV in the second, and that gain is counted. One that runs out of steps may have up to 50 meV left. The size correction (after Kumagai and Oba) uses a static permittivity of 12.2.", "Only the nearest neighbours are listed, so longer bonds may be left out."], "caution": "The crystal's structure or ground state is in some doubt; see the notes after the results.", "structure": {"cell": {"a": 4.149, "c": 20.368}, "sites": [["In", "3a", 0, 0, 0], ["Al", "3a", 0, 0, 0.4989], ["As", "3a", 0, 0, 0.1293], ["As", "3a", 0, 0, 0.6186]], "relaxed_in": "r²SCAN+rVV10", "starting_structure": "a guess, made by putting other elements into another crystal's structure, and relaxing or resizing it with learned potentials"}, "values": {"host_band_gap_eV": 1.38, "stable_charges": [0, -1], "transition_levels": [{"charges": "0/-1", "above_valence_band_eV": 0.04, "below_conduction_band_eV": 1.34, "kind": "shallow acceptor"}], "formation_energy_with_fermi_level_at_valence_band_top_eV": {"0": 0.9, "-1": 0.94}, "formation_energy_with_fermi_level_in_mid_gap_eV": 0.25, "growth_for_these_energies": {"favours_the_defect": "most", "chemical_potentials_from_elements_at_0_K_eV": {"Mg": -1.26, "In": -0.66}, "in_equilibrium_with": ["the phases into which the crystal would decompose, in its place", "solid AlAs from the Materials Project", "solid Mg₃As₂ from the Materials Project", "solid MgAs₄ from the Materials Project"]}}, "ground_state": {"method": "r²SCAN+rVV10", "program": "our DFT code", "energy_above_hull_meV_per_atom": 25, "magnetic_order": "none"}, "notes_on_the_results": {"notes": ["Aligned by the mean electrostatic potential, HSE06's valence-band top lies 0.18 eV below r²SCAN+rVV10's, and its conduction-band bottom 0.11 eV above r²SCAN+rVV10's, whose gap is 1.09 eV with the supercell's settings. Unless it is said below, a deep level stays put while those edges move, so its depth changes by that edge's shift.", "The level (0/−1) is shallow: no deeper state of its hole was found by a search that began in PBEsol, and a hydrogen-like model with a calculated band mass of 0.42 free-electron masses binds it by roughly 0.039 eV.", "At a charge of −1, it has 4 As at 2.52 to 2.55 Å, where In had 4 As at 2.59 to 2.63 Å.", "These energies put the crystal 24 meV per atom above its competing phases of other formulas, which is within the functional's error, so it is taken as level with them, which narrows the chemical potentials' range or fixes them.", "With the Fermi level less than 0.44 eV below the conduction-band bottom its energy is below zero, so it would form until it had pushed the Fermi level back.", "The remaining notes are on the crystal's structure and ground state.", "The crystal lies 25 meV per atom above another structure of this formula, one from Alexandria in space group I-42d.", "At its size, the gap in r²SCAN+rVV10 is typically 20 to 40% too narrow, by our tests, and can be under half the real one."]}, "run_times": {"this_property": ["Our DFT code, r²SCAN single point, 2 runs (4 atoms): 5 s (108 k-points) and 5 s (392 k-points) on 4 vCPUs (AMD EPYC).", "Our DFT code, r²SCAN single point with band energies, 3 runs (4 atoms): from 5 s (108 k-points, bands at 68 k-points) to 6 s (196 k-points, bands at 4 k-points) on 4 vCPUs (AMD EPYC), summing to 17 s.", "Our DFT code, HSE06 single point with band energies (4 atoms, 196 k-points, bands at 1 k-point): 26 s on 16 vCPUs (AMD EPYC).", "Our DFT code, r²SCAN DFPT Γ-point phonons, permittivity and Born charges with their ground state (4 atoms, 256 k-points, 1,372-point k-mesh for the density and further k-points of its own for the field's response): 38 s on 16 vCPUs (AMD EPYC).", "pydefect, finite-size charge corrections, 5 runs: 2 s each on 4 vCPUs (Intel Xeon), summing to 10 s.", "Its runs, timed or not, include those on the perfect crystal, and any on an element, but not those behind its hull of competing phases."]}}